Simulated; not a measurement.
{"formula": "Pb2TmSbO6", "space_group": "R-3", "property": "effective masses", "method": {"name": "r²SCAN without spin–orbit coupling or phonons, as the bare bands' conductivity masses, averaged over each edge's carriers at 300 K", "program": "Our DFT code and BoltzTraP2 26.3.1 (and our DFT code for the ground state's spin–orbit coupling)", "known_error": "Without spin–orbit coupling, masses in compounds of Tl, Pb, Bi, Po or At can be far off, and in our tests on two lead chalcogenides were about four times the measured ones or more."}, "notes": ["A carrier's mass is the harmonic mean over directions.", "The distance to the next band is the least at one k-point, among the states within 0.1 eV of the edge.", "Spin–orbit coupling on its heavy atoms can change the masses markedly.", "Real 4f levels, which are left out, can lie within the gap, and then take the place of a band edge.", "Coordinates of k are in the reciprocal axes of the conventional cell.", "The remaining notes are on the crystal's structure and ground state.", "Tm is calculated as trivalent, with its 4f electrons held in the core, so their moment and levels are left out. Its PAW file is pslibrary's, regenerated with an added f projector that was set by agreement with VASP.", "Tm's empty 4f level may really lie below the conduction band, and narrow the gap.", "The gap in r²SCAN is usually too narrow, unless a real 4f level lies inside it.", "With spin–orbit coupling a gap in r²SCAN is usually too narrow, so it needn't be nearer the real one than the gap without."], "values": {"electron_mass_mₑ": 0.42, "electron_masses_by_direction_mₑ": {"in the ab plane": 0.46, "along c": 0.37}, "electron_density_of_states_mass_mₑ": 0.91, "effective_density_of_conduction_states_at_300_K_per_cm3": 2.2e+19, "conduction_bottom_at": "zone-boundary point k = (0, 0.5, 1)", "distance_to_the_next_conduction_band_eV": 1.19, "hole_mass_mₑ": 1.2, "hole_masses_by_direction_mₑ": null, "hole_density_of_states_mass_mₑ": 3.2, "effective_density_of_valence_states_at_300_K_per_cm3": 1.4e+20, "valence_top_at": "zone-boundary point k = (0, 0.5, 1)", "distance_to_the_next_valence_band_eV": 0.2}, "structure": {"cell": {"a": 5.887, "c": 14.068}, "sites": [["Pb", "6c", 0, 0, 0.2615], ["Tm", "3a", 0, 0, 0], ["Sb", "3b", 0, 0, 0.5], ["O", "18f", 0.0266, 0.4532, 0.2504]], "relaxed_in": "r²SCAN", "starting_structure": "a calculated one from the Materials Project"}, "ground_state": {"method": "r²SCAN", "program": "Our DFT code, and our DFT code for spin–orbit coupling", "energy_above_hull_meV_per_atom": 24, "magnetic_order_without_4f_moments": "none"}, "notes_on_the_results": {"notes": ["The remaining notes are on the crystal's structure and ground state.", "Another structure of this formula, one from the Materials Project in space group C2/c, lies 7 meV per atom below the crystal.", "The earlier builds can't add it with PAW files that hold 4f electrons in the core. The two runs' gaps are 3.03 eV with the coupling and 3.34 eV without it, and the gap that is given adds that change to the ground state's own."]}, "run_times": {"this_property": ["Our DFT code, r²SCAN single point with band energies, 2 runs (10 atoms, 4×4×4 k-mesh): 10 s (bands at 60 k-points) and 10 s (bands at 81 k-points) on 4 vCPUs (AMD EPYC).", "Our DFT code, r²SCAN single point with band energies, 4 runs (10 atoms, 4×4×4 k-mesh): from 7 s (bands at 261 k-points) to 10 s (bands at 320 k-points) on 16 vCPUs (AMD EPYC), summing to 32 s.", "BoltzTraP2, band interpolation and Boltzmann transport (10 atoms, 3 bands, 640 irreducible k-points): 23 s on 4 vCPUs (Intel Xeon).", "Together these used 11 vCPU-minutes."]}}